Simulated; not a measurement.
{"formula": "TlV3O6(SeO3)2", "space_group": "P6_3", "property": "band gap under pressure", "method": {"name": "r²SCAN+rVV10, from cells of slightly less and more volume with the shape and atoms relaxed, at 0 K", "program": "dft", "known_error": "In our tests of r²SCAN on nine mostly stiff crystals without moments, the gap's dE/d ln V was on average 1.0 eV from the measured one and its dE/dP 7 meV per GPa, though a soft crystal's error per GPa can be many times that."}, "notes": ["The slopes leave out spin–orbit coupling, which can change them.", "The remaining notes are on the crystal's structure and ground state.", "In our tests on thirteen oxides of pentavalent V, the gap in r²SCAN was from 13% narrower than the measured one to 30% wider, and more often wider."], "caution": "Some of these results are doubtful; see the notes after them.", "values": {"gap_slope_with_pressure_meV_per_GPa": -10.7, "gap_slope_with_log_volume_eV": 0.43, "least_direct_gap_slope_with_log_volume_eV": 0.39, "hydrostatic_bulk_modulus_GPa": 39.8}, "structure": {"cell": {"a": 7.06, "c": 11.287}, "sites": [["Tl", "2b", "1/3", "2/3", 0.016], ["V", "6c", 0.1233, 0.3343, 0.3615], ["Se", "2a", 0, 0, 0.1363], ["Se", "2b", "1/3", "2/3", 0.5922], ["O", "6c", 0.0797, 0.5396, 0.3354], ["O", "6c", 0.1179, 0.8656, 0.2027], ["O", "6c", 0.1239, 0.8707, 0.8953], ["O", "6c", 0.1983, 0.7828, 0.5268]], "relaxed_in": "r²SCAN+rVV10", "starting_structure": "a calculated one from the Materials Project"}, "ground_state": {"method": "r²SCAN+rVV10", "program": "dft", "energy_above_hull_meV_per_atom": 0, "band_gap_eV": 2.8, "band_gap_with_spin_orbit_eV": 2.79, "magnetic_order": "none"}, "notes_on_the_results": {"notes": ["With 2% less and more volume (steps of 0.02 in ln V), and the shape and atoms relaxed, the pressure changes by +0.88 and −0.71 GPa, which is a bulk modulus of 39.8 GPa. Each 1% of volume changes a by 0.15% and c by 0.70%.", "The r²SCAN+rVV10 gap changes by −6 meV when squeezed and by +11 meV when stretched, so dE/d ln V is 0.43 eV and dE/dP is −10.7 meV per GPa. The two sides differ, so that slope is rough.", "The least direct gap changes by −6 meV when squeezed and by +10 meV when stretched, so its dE/d ln V is 0.39 eV and its dE/dP is −9.8 meV per GPa.", "A slope of under 1 eV in the volume is within the method's error, so even its sign is unsure."]}, "run_times": {"this_property": ["r²SCAN+rVV10 relaxation in a fixed cell, 5 runs (36 atoms, 108 k-points): from 30 s (1 step) to 2.1 min (7 steps) on 16 vCPUs (Intel Xeon), summing to 5.9 min.", "r²SCAN+rVV10 single point with band energies, 3 runs (36 atoms, 32 k-points, bands at 32 k-points): 23 to 28 s each on 16 vCPUs (Intel Xeon), summing to 79 s.", "Together these used 1.9 vCPU-hours."]}}